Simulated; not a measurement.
{"material": "amorphous SiO₂/largely crystalline HfO₂ with an oxide layer of 50% Li and 50% Lu", "family": "dipole layers between amorphous silica and largely crystalline hafnia", "design": {"dopant": "Li", "codopant": "Lu", "share": 50}, "added_cations_1e14_per_cm2": {"Li": 3.63, "Lu": 3.63}, "method": "Learned potentials made this structure. NEP89 quenched the two films, and PET-MAD relaxed them, and then, with every mass set to 25 u, melted the middle of the stack at 5000 K, held it at 3200 K for 4.5 ps, cooled it to 1400 K in 9 ps and then to 100 K, and relaxed it. r²SCAN at 500 eV (PAW, Γ point, dipole correction) then relaxed it for up to 12 steps, towards 0.12 eV/Å. Atoms tagged 0 stayed where the potentials put them, and those tagged 2 moved as one body. The undoped stacks' and crystalline oxides' values were calculated beforehand in the DFT code, with the same PAW files. A threshold shift is the vacuum step of a blank, which is the same stack with a layer of HfO₂, less this stack's.", "check_against_measurements": "This method missed its check: for six elements, differences between mean shifts were 0.32 V off, where 0.25 was allowed and predicting no change gives 0.44. That supports a large change's direction, and not its size. The other quantities are unchecked. No measured shift was compared for Li. No measured shift was compared for Lu.", "limits": "There is no silicon channel, gate metal or fixed charge, and the layer was put at the interface by hand. The potentials have no explicit long-range electrostatics. PET-MAD's energies favour large dipoles more than r²SCAN's do, so it probably exaggerates differences between layers. The slab's free faces can set its gap. The melt's height is fixed by an assumed volume for each oxide, which the added thickness mostly repeats.", "note": "This is one small glass. Its step scatters from glass to glass by 0.6 to 1.2 V, depending on the layer, so only the mean of many is a prediction. A state's shares are as the DFT code divides it among the atoms, and another division would give other shares.", "zero_of_the_shifts": "The blank only adds HfO₂ to HfO₂, which should shift nothing, yet its vacuum step lies 0.26 ± 0.05 V from that of the stack with no layer, for an unknown cause. So the zero of these shifts is unsure by about that much, and those from the blank were mostly more negative than the measured ones.", "threshold_shift_of_all_cells_V": {"mean": -0.632, "standard_error": 0.084, "cells": 128, "mean_from_the_stack_with_no_layer": -0.367}, "r2SCAN": {"vacuum_step_hafnia_less_silica_eV": -0.521, "slab_gap_eV": 4.396, "highest_filled_state_shares": {"Si": 0.0, "O": 0.93, "Hf": 0.03, "Lu": 0.03, "Li": 0.01}, "lowest_empty_state_shares": {"Si": 0.04, "O": 0.54, "Hf": 0.37, "Lu": 0.03, "Li": 0.02}, "threshold_shift_V": -0.875, "largest_force_left_eV_per_angstrom": 0.095, "dopants": {"Li": {"effective_coordination_number": 3.33, "oxygen_bond_angstrom": 2.042, "share_of_its_oxygens_on_Si": 0.25, "share_of_its_oxygens_on_Hf": 0.83}, "Lu": {"effective_coordination_number": 4.78, "oxygen_bond_angstrom": 2.166, "share_of_its_oxygens_on_Si": 0.67, "share_of_its_oxygens_on_Hf": 0.4}}, "Si_O_Si_bridges": 41, "oxygens_on_one_Si": 14, "O_O_bonds": 0}, "structure_from_the_learned_potentials": {"cell_angstrom": [10.5, 10.5, 28.0], "elements": "Si O O Si O O O O O O O O O O Si O O O O Si O Si O Si O O O Si O O Si O Si Si O O O O O Si O O Si Si Si Si Si O O O O O O Si Si O O O Si Si Si Si O O O O O O Si Si O O O O Hf O O Hf Hf O O Hf O O O O O Hf Hf O O Hf Hf O O Hf O O O O O Hf O O O Hf Hf Hf O O Hf O O O Hf O O O O O O O O Hf O Hf Hf Hf Hf O O O O O O O O Hf Hf Hf Hf O O O O Lu Li O O O Lu O Lu O O O Li Li Lu Li", "tags": "1001111100110100100000001010110110011001000101000001100100111100111110012212212222211111122211212111212122211212122211221122112121112212122211111111111111111111", "positions_angstrom": [[5.362, 5.098, 9.869], [6.033, 1.217, 6.276], [3.886, 8.082, 8.591], [3.493, 4.561, 11.992], [10.31, 10.239, 9.883], [9.64, 7.582, 10.411], [1.57, 0.855, 12.378], [6.302, 3.755, 10.152], [4.447, 2.524, 8.002], [1.002, 2.716, 5.239], [4.14, 1.215, 12.244], [8.022, 2.593, 11.608], [8.086, 0.843, 7.961], [1.566, 8.119, 9.775], [3.244, 1.565, 8.532], [6.092, 9.52, 7.808], [2.476, 3.29, 12.117], [9.304, 9.105, 8.01], [6.905, 5.936, 6.004], [1.547, 9.244, 5.842], [5.449, 5.414, 8.254], [9.769, 4.477, 8.471], [0.288, 3.91, 7.371], [2.596, 6.413, 5.966], [7.285, 8.188, 11.771], [10.462, 9.365, 5.563], [7.844, 10.151, 10.15], [6.982, 0.121, 6.978], [4.897, 4.145, 12.768], [3.87, 4.703, 10.383], [2.14, 1.703, 5.854], [8.285, 5.231, 10.808], [6.297, 6.988, 12.326], [4.805, 9.402, 8.779], [7.857, 9.764, 5.909], [8.859, 3.307, 9.154], [0.498, 8.996, 12.075], [8.753, 5.523, 7.781], [1.642, 5.239, 5.367], [2.72, 1.764, 11.678], [5.622, 3.816, 6.103], [9.032, 7.354, 5.947], [8.516, 5.862, 6.217], [7.47, 1.623, 15.475], [4.952, 2.414, 6.451], [1.182, 9.983, 13.173], [9.152, 8.893, 6.375], [4.192, 6.049, 5.946], [2.104, 0.169, 5.301], [2.278, 7.878, 5.26], [9.487, 4.816, 5.356], [2.747, 1.748, 10.047], [9.318, 5.067, 15.71], [5.515, 5.344, 6.618], [2.284, 7.912, 8.343], [5.324, 9.452, 10.333], [2.138, 6.531, 7.52], [2.01, 1.713, 7.49], [8.926, 10.328, 8.986], [0.253, 8.759, 10.49], [9.713, 6.014, 10.874], [7.937, 3.677, 10.451], [3.814, 0.082, 8.369], [1.738, 9.137, 7.446], [0.067, 5.228, 9.702], [0.127, 10.258, 14.366], [5.827, 6.257, 10.921], [6.562, 0.094, 12.375], [6.753, 9.571, 11.131], [0.465, 4.179, 5.781], [3.65, 2.209, 5.504], [5.05, 7.77, 13.016], [7.225, 10.176, 22.695], [1.977, 3.165, 22.712], [4.681, 6.872, 17.492], [1.977, 10.17, 22.7], [4.42, 6.662, 22.761], [1.893, 8.397, 18.632], [5.849, 3.166, 21.221], [9.664, 3.169, 22.758], [7.224, 3.173, 22.688], [0.604, 10.171, 21.228], [9.666, 6.673, 22.752], [7.898, 0.076, 15.058], [6.114, 8.325, 17.135], [4.28, 6.485, 15.486], [3.52, 8.769, 17.44], [4.738, 3.094, 17.499], [7.329, 4.903, 18.564], [1.976, 6.673, 22.711], [4.42, 3.16, 22.756], [0.606, 3.172, 21.237], [2.26, 4.936, 18.695], [8.842, 0.126, 17.75], [9.989, 4.92, 20.943], [5.062, 10.083, 17.181], [2.013, 8.418, 20.749], [1.212, 10.245, 19.112], [3.197, 6.802, 18.9], [0.465, 8.552, 17.112], [7.261, 8.42, 20.744], [10.243, 6.607, 17.017], [9.988, 8.422, 20.937], [8.622, 6.332, 18.111], [2.016, 4.923, 20.756], [8.519, 8.421, 22.326], [3.269, 1.413, 22.334], [7.561, 1.357, 18.659], [0.724, 6.697, 18.99], [7.263, 4.928, 20.74], [1.98, 1.579, 18.594], [4.42, 10.163, 22.759], [0.634, 6.827, 14.952], [9.666, 10.171, 22.751], [8.516, 1.42, 22.323], [7.26, 1.421, 20.737], [1.059, 1.905, 16.792], [6.006, 6.438, 19.057], [9.988, 1.424, 20.939], [4.733, 1.414, 20.937], [4.2, 3.154, 15.584], [2.834, 5.823, 12.675], [4.738, 4.917, 20.946], [3.268, 8.412, 22.334], [6.141, 3.087, 19.085], [9.292, 6.341, 14.214], [8.516, 4.92, 22.326], [9.605, 9.781, 16.072], [5.85, 10.166, 21.226], [0.732, 3.193, 19.053], [6.692, 2.477, 14.343], [3.689, 1.144, 17.46], [2.013, 1.425, 20.749], [4.736, 8.414, 20.943], [8.622, 3.208, 18.352], [7.226, 6.672, 22.705], [6.087, 10.45, 18.988], [0.607, 6.671, 21.234], [5.855, 6.667, 21.231], [3.272, 4.914, 22.339], [10.137, 3.317, 17.009], [6.303, 4.621, 16.857], [5.168, 10.092, 15.225], [3.267, 3.118, 18.955], [6.485, 1.538, 16.846], [5.419, 4.693, 14.854], [6.859, 8.658, 15.413], [8.909, 2.276, 15.805], [7.173, 6.193, 13.489], [8.838, 7.964, 15.552], [2.648, 7.084, 14.241], [2.532, 9.237, 13.706], [6.056, 2.342, 12.35], [3.896, 4.939, 17.538], [0.955, 4.942, 17.108], [10.115, 5.955, 12.434], [7.273, 7.99, 18.737], [2.76, 1.948, 15.719], [4.601, 9.822, 13.316], [8.401, 0.302, 13.212]]}, "structure_after_r2SCAN": {"cell_angstrom": [10.5, 10.5, 28.0], "elements": "Si O O Si O O O O O O O O O O Si O O O O Si O Si O Si O O O Si O O Si O Si Si O O O O O Si O O Si Si Si Si Si O O O O O O Si Si O O O Si Si Si Si O O O O O O Si Si O O O O Hf O O Hf Hf O O Hf O O O O O Hf Hf O O Hf Hf O O Hf O O O O O Hf O O O Hf Hf Hf O O Hf O O O Hf O O O O O O O O Hf O Hf Hf Hf Hf O O O O O O O O Hf Hf Hf Hf O O O O Lu Li O O O Lu O Lu O O O Li Li Lu Li", "tags": "1001111100110100100000001010110110011001000101000001100100111100111110012212212222211111122211212111212122211212122211221122112121112212122211111111111111111111", "positions_angstrom": [[5.295, 5.164, 9.851], [6.033, 1.217, 6.276], [3.886, 8.082, 8.591], [3.272, 4.738, 11.825], [10.338, 10.278, 9.821], [9.592, 7.63, 10.323], [1.362, 1.006, 12.19], [6.233, 3.812, 10.191], [4.447, 2.524, 8.002], [1.002, 2.716, 5.239], [3.94, 1.434, 12.23], [7.961, 2.646, 11.616], [8.086, 0.843, 7.961], [1.554, 8.124, 9.769], [3.244, 1.565, 8.532], [6.092, 9.52, 7.808], [2.24, 3.472, 11.947], [9.304, 9.105, 8.01], [6.905, 5.936, 6.004], [1.547, 9.244, 5.842], [5.449, 5.414, 8.254], [9.769, 4.477, 8.471], [0.288, 3.91, 7.371], [2.596, 6.413, 5.966], [7.213, 8.324, 11.785], [10.462, 9.365, 5.563], [7.88, 10.228, 10.178], [6.982, 0.121, 6.978], [4.663, 4.343, 12.601], [3.759, 4.824, 10.241], [2.14, 1.703, 5.854], [8.223, 5.285, 10.722], [6.138, 7.15, 12.216], [4.805, 9.402, 8.779], [7.857, 9.764, 5.909], [8.83, 3.319, 9.154], [0.432, 9.049, 12.024], [8.753, 5.523, 7.781], [1.642, 5.239, 5.367], [2.538, 1.934, 11.596], [5.622, 3.816, 6.103], [9.032, 7.354, 5.947], [8.516, 5.862, 6.217], [7.304, 1.982, 15.268], [4.952, 2.414, 6.451], [1.022, 10.167, 13.052], [9.152, 8.893, 6.375], [4.192, 6.049, 5.946], [2.104, 0.169, 5.301], [2.278, 7.878, 5.26], [9.487, 4.816, 5.356], [2.685, 1.827, 9.99], [9.099, 5.385, 15.572], [5.515, 5.344, 6.618], [2.284, 7.912, 8.343], [5.319, 9.517, 10.31], [2.138, 6.531, 7.52], [2.01, 1.713, 7.49], [8.929, 10.341, 8.978], [0.227, 8.786, 10.44], [9.651, 6.07, 10.815], [7.897, 3.717, 10.438], [3.814, 0.082, 8.369], [1.738, 9.137, 7.446], [0.046, 5.247, 9.698], [-0.042, 10.549, 14.182], [5.767, 6.385, 10.807], [6.405, 0.318, 12.256], [6.726, 9.719, 11.13], [0.465, 4.179, 5.781], [3.65, 2.209, 5.504], [4.866, 7.941, 12.817], [7.0, 10.555, 22.43], [1.753, 3.544, 22.448], [4.458, 7.262, 17.252], [1.753, 10.549, 22.435], [4.196, 7.041, 22.496], [1.681, 8.783, 18.376], [5.625, 3.544, 20.956], [9.44, 3.548, 22.494], [7.0, 3.552, 22.424], [0.38, 10.55, 20.964], [9.442, 7.052, 22.487], [7.751, 0.47, 14.788], [5.915, 8.687, 16.897], [4.036, 6.808, 15.264], [3.326, 9.16, 17.22], [4.525, 3.45, 17.262], [7.112, 5.264, 18.313], [1.752, 7.052, 22.446], [4.196, 3.539, 22.491], [0.382, 3.551, 20.973], [2.075, 5.303, 18.449], [8.618, 0.47, 17.511], [9.765, 5.299, 20.678], [4.875, 10.453, 16.959], [1.789, 8.797, 20.484], [0.99, 10.622, 18.845], [2.968, 7.177, 18.645], [0.258, 8.909, 16.864], [7.037, 8.799, 20.479], [10.04, 6.969, 16.838], [9.763, 8.8, 20.672], [8.397, 6.713, 17.897], [1.792, 5.302, 20.491], [8.295, 8.8, 22.061], [3.044, 1.792, 22.069], [7.366, 1.736, 18.421], [0.509, 7.079, 18.747], [7.038, 5.307, 20.475], [1.775, 1.94, 18.326], [4.196, 10.542, 22.494], [0.401, 7.133, 14.764], [9.442, 10.55, 22.487], [8.292, 1.799, 22.058], [7.036, 1.8, 20.472], [0.884, 2.294, 16.528], [5.784, 6.798, 18.792], [9.764, 1.803, 20.674], [4.509, 1.793, 20.672], [3.974, 3.516, 15.36], [2.592, 6.026, 12.43], [4.514, 5.296, 20.681], [3.044, 8.791, 22.07], [5.927, 3.459, 18.836], [9.063, 6.612, 14.071], [8.292, 5.299, 22.061], [9.369, 10.105, 15.84], [5.626, 10.545, 20.961], [0.513, 3.553, 18.791], [6.524, 2.86, 14.159], [3.484, 1.499, 17.212], [1.788, 1.804, 20.484], [4.512, 8.793, 20.678], [8.413, 3.572, 18.126], [7.002, 7.051, 22.44], [5.869, 10.832, 18.745], [0.383, 7.05, 20.969], [5.631, 7.046, 20.966], [3.048, 5.293, 22.074], [9.956, 3.686, 16.801], [6.127, 4.933, 16.6], [5.056, 10.411, 15.0], [3.049, 3.48, 18.705], [6.3, 1.889, 16.614], [5.247, 5.033, 14.64], [6.677, 9.099, 15.194], [8.736, 2.642, 15.595], [6.933, 6.302, 13.381], [8.6, 8.292, 15.319], [2.396, 7.296, 14.018], [2.386, 9.48, 13.61], [5.851, 2.544, 12.229], [3.735, 5.31, 17.34], [0.776, 5.317, 16.875], [9.977, 6.053, 12.38], [7.081, 8.325, 18.476], [2.563, 2.3, 15.484], [4.445, 10.005, 13.15], [8.413, 1.125, 12.919]]}, "run_times": ["melt and quench of 2 cells with the learned potential PET-MAD, 64 runs (160 atoms): 1,886 to 5,383 s each on 4 vCPUs (AMD EPYC, Intel Xeon).", "r²SCAN relaxation, 128 runs (160 atoms): 102 to 1,441 s each on 16 vCPUs (AMD EPYC, Intel Xeon).", "HSE06 single point, 4 runs (160 atoms): 375 to 519 s each on 16 vCPUs (AMD EPYC)."]}